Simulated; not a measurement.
{"step": "SiCl2N(C(CH3)(NCH(CH3)2))(CH(CH3)2)* → SiClN(C(CH3)(NCH(CH3)2))(CH(CH3)2)* + Cl*", "face": "NiSi(010)", "about": "Part of a network of reactions for the thermal atomic layer deposition of NiSi on itself. The slab was cut from the crystal at rev-vdW-DF2's lattice (a = 5.156, b = 3.364, c = 5.600 Å), and is 6.7 Å thick, with its lowest 40% of atoms held and Ni and Si outermost. In rev-vdW-DF2 its surface energy is 16% above that of the lowest face that was tried, (111), at chemical potentials midway between those of the film's equilibria with its two neighbouring solids. In rev-vdW-DF2's tests of this slab with Cl, CO and an adatom, a finer k-mesh than the energies' moved an energy of adsorption by up to 0.01 eV (0.9%), a wider cell (where the site was the same) by 0.05 eV (3.9%), and more held layers by 0.03 eV (2.3%), where the percentages are of those energies' mean size. Large adsorbates in the wide cell also shift the top atoms sideways, by up to 0.5 Å, which those tests don't cover. ", "method": "Plane-wave PAW DFT in our DFT code. rev-vdW-DF2 made the structures and vibrations, from starts that learned potentials proposed, and r²SCAN+rVV10, optB88-vdW and RPBE are single points on those structures. optB88-vdW is close kin to rev-vdW-DF2, so their agreement shows little, and RPBE has no dispersion, so it binds large fragments too weakly. A star marks what is adsorbed. Each fragment is alone in its cell on a clean face, where a film that grows is crowded and rough. Energies are electronic, with no zero-point energy unless they say so. The slab is Ni60Si60, with its lowest 48 atoms held, in a cell of 1.73 nm² by 25 Å, with a dipole correction. Its k-mesh is 2×2 shifted for structures and 3×3 shifted for energies, which are extrapolated from a Gaussian smearing of 0.2 eV. Each energy had a search for lower electronic states. rev-vdW-DF2's also tested for a magnet, and the other methods have spin only where it found one. Wavenumbers are with the slab held still, so by the reduced mass the stretch of a bond to one of its atoms is too low, by up to about half where that atom is much the lighter. Reactants and products are each at their lowest found, and apart, from runs that aren't among those timed here. Atoms count as bonded within 1.22 times the sum of their covalent radii plus 0.1 Å, and hollows of different stacking aren't told apart.", "search": "The learned potential PET-MAD began 18 scans and 40 guesses with the bonds half made, and refined the lowest, which it also tried at 24 other places. Another learned potential climbed from 32 copies of the lowest tops. DFT tried 3 of the lowest paths, and a lower one may exist. Moves between sites and conformers are taken to be faster than the step. One calculator jumped between all these structures, which is the likely cause of any warning on its trajectory's energy.", "known_errors": ["Against 15 barriers of small molecules on Ru, Rh, Ir and NiAl, derived from measurements (three are those of functionals that match molecular beams, one of them RPBE), the mean absolute error was 0.41 eV (46% of the mean size) in rev-vdW-DF2, 0.50 (55%) in r²SCAN+rVV10, 0.35 (39%) in optB88-vdW and 0.16 (18%) in RPBE. On average rev-vdW-DF2 put the 7 from the gas 0.56 eV (77%) too low, the 5 splittings on the surface 0.29 eV (31%) too low and the 3 recombinations 0.28 eV (22%) too high. In rev-vdW-DF2, 29 differences between them of over 0.2 eV (0.87 on average) were 58% off, and 86% had the right sign. So rev-vdW-DF2 missed our pass mark (0.2 eV and 25%, with differences under 50% off and 85% right in sign). RPBE met it. Trends between faces are barely tested. No measured case had a halogen, a precursor or a large ligand, or was on Mo or a silicide.", "A random 162 steps were searched again on PET-MAD alone, about three times as hard and from another seed. In rev-vdW-DF2 its top was over 0.1 eV lower (about 14% of a typical barrier) in 24, and that much higher in 11. Only 10 of the lower ones were converged saddles that lead to the products, and those were at most 0.5 eV lower.", "As a test of the program alone, VASP made r²SCAN+rVV10 single points on the same structures for 1099 steps of smaller fragments without spin. Its barriers differed from our DFT code's by a mean 0.004 eV (0.6% of their mean size), and by at most 0.03."], "outcome": "The top is a saddle that was converged on DFT's forces, with a negative curvature along its mode. DFT relaxations from its two sides gave the structures before and after it. Those could stop at 0.05 eV/Å, so either may be a shelf and no true minimum.", "top_above_the_reactants_eV": {"rev-vdW-DF2": 0.19, "r²SCAN+rVV10": 0.22, "optB88-vdW": 0.21, "RPBE": 0.21, "range": "0.03 eV, 14% of their mean size (0.03 eV without RPBE)"}, "reaction_energy_eV": {"rev-vdW-DF2": -0.35, "r²SCAN+rVV10": -0.46, "optB88-vdW": -0.35, "RPBE": -0.68, "range": "0.33 eV, 72% of their mean size (0.11 eV without RPBE)", "signs": "agree"}, "rates": {"about": "By transition-state theory, at kT/h over the highest in free energy of the top and the two sides, with no tunnelling, diffusion or count of equivalent paths. Where two fragments meet, a constant is per site, and is to be multiplied by both coverages. The adsorbate's atoms vibrate harmonically on a rigid slab, with imaginary modes and those under 50 cm⁻¹ raised to that, which understates the entropy of what is loosely bound.", "°C": [200, 300, 400], "forward": {"rev-vdW-DF2_zero_point_change_to_the_top_eV": -0.03, "rev-vdW-DF2_prefactor_over_the_top_at_300_°C_per_s": "3.1e+12", "log10_rate_constant_per_s": {"rev-vdW-DF2": [10.7, 11.1, 11.3], "r²SCAN+rVV10": [10.4, 10.8, 11.0], "optB88-vdW": [10.5, 10.9, 11.2], "RPBE": [10.5, 10.9, 11.1], "range": [0.3, 0.3, 0.3], "range_without_RPBE": [0.3, 0.3, 0.3]}}, "backward": {"rev-vdW-DF2_zero_point_change_to_the_top_eV": -0.03, "rev-vdW-DF2_prefactor_over_the_top_at_300_°C_per_s": "9.0e+11", "log10_rate_constant_per_s": {"rev-vdW-DF2": [6.5, 7.5, 8.2], "r²SCAN+rVV10": [5.0, 6.2, 7.1], "optB88-vdW": [6.3, 7.3, 8.0], "RPBE": [2.8, 4.4, 5.5], "range": [3.7, 3.1, 2.7], "range_without_RPBE": [1.5, 1.3, 1.1]}}}, "in_rev-vdW-DF2": {"apart": {"SiCl2N(C(CH3)(NCH(CH3)2))(CH(CH3)2)*": "C to 1 Si; N to 1 Si; N to 1 Ni; Si to 2 Ni", "SiClN(C(CH3)(NCH(CH3)2))(CH(CH3)2)*": "C to 1 Si; N to 1 Si; Si to 1 Ni and 2 Si", "Cl*": "Cl to 1 Si"}, "along_the_path": {"before": {"eV_against_the_top_on_the_structures_mesh": -0.2, "parting_Si28–Cl29_Å": 2.13, "bonded": "C to 1 Si; N to 1 Si; N to 1 Ni; Si to 2 Ni"}, "top": {"eV_against_the_top_on_the_structures_mesh": 0.0, "parting_Si28–Cl29_Å": 2.44, "bonded": "C to 1 Si; N to 1 Si; N to 1 Ni; Si to 2 Ni; Cl to 1 Si"}, "after": {"eV_against_the_top_on_the_structures_mesh": -0.18, "parting_Si28–Cl29_Å": 3.2, "bonded": "C to 1 Si; N to 1 Si; N to 1 Ni; Si to 2 Ni and 1 Si; Cl to 1 Si"}}, "at_the_top": {"bonds_to_the_slab_Å": {"C5–Si(s)": [1.98], "N6–Si(s)": [1.78], "N17–Ni(s)": [2.19], "Si28–Ni(s)": [2.17, 2.59], "Cl29–Si(s)": [2.42]}, "own_bonds_Å": {"C1–C5": 1.53, "C5–N6": 1.46, "N6–C7": 1.5, "C7–C9": 1.53, "C7–C13": 1.53, "C5–N17": 1.62, "N17–C18": 1.5, "C18–C20": 1.54, "C18–C24": 1.52, "N17–Si28": 1.81, "Si28–Cl29": 2.44, "Si28–Cl30": 2.11}, "bader_charge_e": -1.54, "bader_charges_e": {"C1": 0.01, "C5": -0.02, "N6": -1.37, "C7": 0.32, "C9": 0.01, "C13": 0.01, "N17": -1.31, "C18": 0.32, "C20": 0.02, "C24": 0.01, "Si28": 1.83, "Cl29": -0.66, "Cl30": -0.73}, "work_function_eV": {"clean": 5.02, "with_it": 4.41}, "d_band_centre_of_the_bonded_atoms_when_clean_eV": -1.77, "largest_move_of_a_slab_atom_Å": 0.37, "wavenumbers_cm-1": "90i 60 70 78 83 106 116 138 144 149 154 164 187 192 206 225 234 239 254 259 265 278 300 323 342 367 408 414 452 478 486 501 557 570 595 694 832 855 871 889 902 911 920 942 947 1013 1062 1078 1099 1106 1115 1119 1147 1158 1287 1304 1316 1330 1336 1346 1355 1359 1372 1401 1411 1419 1420 1425 1428 1434 1437 1448 1453 2837 2863 2923 2928 2955 2962 2969 2984 2989 2994 2999 3008 3009 3023 3026 3039 3059", "structure_Å": "C1 0.00 0.00 2.70; H2 -0.06 -0.39 3.72; H3 0.06 1.10 2.75; H4 0.95 -0.35 2.26; C5 -1.14 -0.45 1.78; N6 -1.24 -1.89 1.66; C7 -1.00 -2.74 2.88; H8 -1.21 -2.10 3.75; C9 0.44 -3.24 3.01; H10 1.18 -2.43 2.96; H11 0.57 -3.77 3.97; H12 0.68 -3.96 2.20; C13 -1.96 -3.92 2.94; H14 -1.74 -4.67 2.14; H15 -3.01 -3.62 2.82; H16 -1.85 -4.45 3.90; N17 -2.56 0.22 2.17; C18 -3.30 -0.48 3.27; H19 -3.17 -1.55 3.05; C20 -2.79 -0.17 4.69; H21 -1.70 -0.23 4.78; H22 -3.10 0.83 5.01; H23 -3.23 -0.90 5.39; C24 -4.81 -0.21 3.23; H25 -5.26 -0.59 2.30; H26 -5.04 0.86 3.33; H27 -5.28 -0.74 4.07; Si28 -2.51 2.01 1.90; Cl29 -4.55 3.32 2.15; Cl30 -1.73 2.92 3.64; Si(s) -1.01 0.35 -0.03; Si(s) -1.17 -2.73 0.09; Ni(s) -3.39 0.31 0.15; Ni(s) -1.90 2.49 -0.12; Si(s) -5.12 4.21 -0.04"}}, "notes": ["Whatever has over nine atoms other than H is in a wider cell than the rest. Each energy is taken against its own cell's clean slab."], "run_times": ["a search for a fragment's poses with the learned potential PET-MAD (150 atoms): 1,248 s on 16 vCPUs (Intel Xeon).", "a search for a step's saddles with the learned potential PET-MAD (150 atoms): 2,637 s on 16 vCPUs (Intel Xeon).", "rev-vdW-DF2 search for a saddle and its ends in our DFT code, with the learned potential PET-MAD choosing the steps (150 atoms): 2,464 s on 16 vCPUs (Intel Xeon).", "rev-vdW-DF2 relaxation of a slab in our DFT code (120 atoms): 128 s on 16 vCPUs (Intel Xeon).", "rev-vdW-DF2 single point on a slab in our DFT code, with a search for lower electronic states, 3 runs (120 to 150 atoms): 95 to 746 s each on 16 vCPUs (Intel Xeon).", "r²SCAN+rVV10 single point on a slab in our DFT code, with a search for lower electronic states, 2 runs (120 to 150 atoms): 437 to 472 s each on 16 vCPUs (AMD EPYC, Intel Xeon).", "optB88-vdW single point on a slab in our DFT code, with a search for lower electronic states, 2 runs (120 to 150 atoms): 124 to 148 s each on 16 vCPUs (AMD EPYC, Intel Xeon).", "RPBE single point on a slab in our DFT code, with a search for lower electronic states, 2 runs (120 to 150 atoms): 91 to 119 s each on 16 vCPUs (AMD EPYC, Intel Xeon).", "searches for saddles and their ends with a learned potential, and not DFT (150 atoms): 31 s on one shared H100.", "rev-vdW-DF2 force constants of an adsorbate by finite differences in our DFT code, 5 runs (150 atoms): 1,412 to 2,416 s each on 16 vCPUs (AMD EPYC, Intel Xeon)."]}